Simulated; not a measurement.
{"series": "Ions by the loss of OMe2 from Hf(OMe2)X4, in the gas", "what_changes": "the ligand X", "about": "These values are gathered from the members' own records, and the series may have further members that aren't given here. A pair of members is compared in the methods that have both. The methods disagree on it if two put it in opposite orders, each by more than any stated margin, and it's otherwise too close to tell if one is within that margin. Signs are counted likewise. A percentage is null where the mean size is within the margin. Agreement between methods doesn't show that they're right.", "quantities": [{"quantity": "the threshold at 0 K of dissociative ionisation, in eV", "methods_and_checks": ["A threshold is the least energy that an electron has to bring for the parts at rest, with no barrier or resonance calculated, and a negative one means that the step gives out energy. Single points in PySCF, in a triple-zeta basis with diffuse functions (quadruple zeta for CCSD(T)), on ωB97X-D3(BJ) structures, with a shared spin–orbit shift and, unless the value is vertical, zero-point energy. A member may never have been made. Each ion has the lowest form that any start reached. Other isomers weren't searched for, and may lie lower. The check that follows covers only the members that are marked as within it. On 16 measured thresholds of dissociative ionisation (of halomethanes, three hydrides and three carbonyls), ωB97M-V is off by a mean of 0.25 eV (2.1%), which passes the limit of 3% that was set beforehand, as do its trends."], "members": [{"member": "e⁻ + HfF4(OMe2) → HfF4⁺ + Me2O + 2 e⁻ (X = F)", "ωB97M-V": 14.96, "PBE0-D3(BJ)": 14.69, "r²SCAN-D4": 14.61, "B2GP-PLYP-D3(BJ)": 15.23}, {"member": "e⁻ + HfCl4(OMe2) → HfCl4⁺ + Me2O + 2 e⁻ (X = Cl)", "ωB97M-V": 12.2, "PBE0-D3(BJ)": 11.92, "r²SCAN-D4": 11.91, "B2GP-PLYP-D3(BJ)": 12.24}, {"member": "e⁻ + Hf(OMe)4(OMe2) → Hf(OMe)4⁺ + Me2O + 2 e⁻ (X = OMe, methoxo)", "ωB97M-V": 9.63, "PBE0-D3(BJ)": 9.33, "r²SCAN-D4": 9.22, "B2GP-PLYP-D3(BJ)": 9.7}], "agreement": {"margin": 0.05, "all methods": {"on_each_member's_sign": {"agree": 3, "disagree": 0}, "on_each_pair's_order": {"agree": 3, "disagree": 0}}, "PBE0-D3(BJ) against ωB97M-V": {"on_each_member's_sign": {"agree": 3, "disagree": 0}, "on_each_pair's_order": {"agree": 3, "disagree": 0}, "mean_difference": -0.283, "mean_absolute_difference_as_percent_of_the_mean_size": 2.3, "mean_absolute_difference_in_changes_between_members_as_percent_of_their_mean_size": 0.6}, "r²SCAN-D4 against ωB97M-V": {"on_each_member's_sign": {"agree": 3, "disagree": 0}, "on_each_pair's_order": {"agree": 3, "disagree": 0}, "mean_difference": -0.35, "mean_absolute_difference_as_percent_of_the_mean_size": 2.9, "mean_absolute_difference_in_changes_between_members_as_percent_of_their_mean_size": 2.3}, "B2GP-PLYP-D3(BJ) against ωB97M-V": {"on_each_member's_sign": {"agree": 3, "disagree": 0}, "on_each_pair's_order": {"agree": 3, "disagree": 0}, "mean_difference": 0.127, "mean_absolute_difference_as_percent_of_the_mean_size": 1.0, "mean_absolute_difference_in_changes_between_members_as_percent_of_their_mean_size": 4.3}}}, {"quantity": "the threshold at 0 K of dissociative attachment, with the electron on what remains, in eV", "methods_and_checks": ["A threshold is the least energy that an electron has to bring for the parts at rest, with no barrier or resonance calculated, and a negative one means that the step gives out energy. Single points in PySCF, in a triple-zeta basis with diffuse functions (quadruple zeta for CCSD(T)), on ωB97X-D3(BJ) structures, with a shared spin–orbit shift and, unless the value is vertical, zero-point energy. A member may never have been made. Each ion has the lowest form that any start reached. Other isomers weren't searched for, and may lie lower. Thresholds of attachment aren't checked against measurements."], "members": [{"member": "e⁻ + HfF4(OMe2) → HfF4⁻ + Me2O (X = F)", "ωB97M-V": 0.55, "PBE0-D3(BJ)": 0.41, "r²SCAN-D4": 0.46, "B2GP-PLYP-D3(BJ)": 0.58}, {"member": "e⁻ + HfCl4(OMe2) → HfCl4⁻ + Me2O (X = Cl)", "ωB97M-V": -0.39, "PBE0-D3(BJ)": -0.43, "r²SCAN-D4": -0.42, "B2GP-PLYP-D3(BJ)": -0.24}, {"member": "e⁻ + Hf(OMe)4(OMe2) → Hf(OMe)4⁻ + Me2O (X = OMe, methoxo)", "ωB97M-V": 1.28, "PBE0-D3(BJ)": 1.1, "r²SCAN-D4": 1.08, "B2GP-PLYP-D3(BJ)": 1.34}], "agreement": {"margin": 0.05, "all methods": {"on_each_member's_sign": {"agree": 3, "disagree": 0}, "on_each_pair's_order": {"agree": 3, "disagree": 0}}, "PBE0-D3(BJ) against ωB97M-V": {"on_each_member's_sign": {"agree": 3, "disagree": 0}, "on_each_pair's_order": {"agree": 3, "disagree": 0}, "mean_difference": -0.12, "mean_absolute_difference_as_percent_of_the_mean_size": 16.2, "mean_absolute_difference_in_changes_between_members_as_percent_of_their_mean_size": 8.4}, "r²SCAN-D4 against ωB97M-V": {"on_each_member's_sign": {"agree": 3, "disagree": 0}, "on_each_pair's_order": {"agree": 3, "disagree": 0}, "mean_difference": -0.107, "mean_absolute_difference_as_percent_of_the_mean_size": 14.4, "mean_absolute_difference_in_changes_between_members_as_percent_of_their_mean_size": 10.2}, "B2GP-PLYP-D3(BJ) against ωB97M-V": {"on_each_member's_sign": {"agree": 3, "disagree": 0}, "on_each_pair's_order": {"agree": 3, "disagree": 0}, "mean_difference": 0.08, "mean_absolute_difference_as_percent_of_the_mean_size": 10.8, "mean_absolute_difference_in_changes_between_members_as_percent_of_their_mean_size": 7.2}}}]}